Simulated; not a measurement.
{"formula": "Pb2OICl", "space_group": "Cmme", "property": "Bader charges", "method": {"name": "r²SCAN+rVV10, with Bader's analysis of the density", "program": "our DFT code", "known_error": "In our tests on over 100 crystals, our DFT code's and VASP's mean charges of an element differed by 0.01 e in the median, and by about 0.3 e at most, in perchlorates, where our DFT code's match a calculation with all the electrons."}, "notes": ["A Bader charge is not an oxidation state: in a salt it's usually smaller, and in an alloy it also counts how the atoms share the space.", "Our own script averages the atoms' charges, and gives any maximum of the density on a bond between two like atoms of a non-metal or metalloid to those atoms.", "The values leave out spin–orbit coupling.", "The remaining notes are on the crystal's structure and ground state.", "The gap in r²SCAN+rVV10 is typically 20 to 30% too narrow, by our tests.", "With spin–orbit coupling a gap in r²SCAN+rVV10 is usually too narrow, so it needn't be nearer the real one than the gap without."], "structure": {"cell": {"a": 6.228, "b": 13.198, "c": 6.548}, "sites": [["Pb", "8m", 0, 0.0999, 0.1811], ["O", "4a", 0.25, 0, 0], ["I", "4g", 0, 0.25, 0.7546], ["Cl", "4b", 0.25, 0, 0.5]], "relaxed_in": "r²SCAN+rVV10", "starting_structure": "a calculated one, made by putting other elements into a structure from the Materials Project or the Crystallography Open Database and relaxing it with the learned potential PET-OMat"}, "values": {"mean_charges_e": {"Pb": 1.27, "O": -1.24, "I": -0.62, "Cl": -0.68}, "mean_basin_volumes_Å3": {"Pb": 24.5, "O": 14.5, "I": 45.5, "Cl": 25.6}}, "ground_state": {"method": "r²SCAN+rVV10", "program": "our DFT code", "energy_above_hull_meV_per_atom": 7, "magnetic_order": "none"}, "run_times": {"this_property": ["Our DFT code, r²SCAN+rVV10 single point with Bader charges (10 atoms, 144 k-points): 26 s on 4 vCPUs (Intel Xeon)."]}}